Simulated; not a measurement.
{"formula": "Ti3VN", "space_group": "Pm-3m", "property": "optical response and colour of a metal", "method": {"name": "r²SCAN", "program": "dft", "known_error": "In our tests on 21 metals, its reflectance near 633 nm missed the measured one by 4 percentage points in the median, but by 19 to 28 in copper, TiN and AuAl₂, and in an earlier test by 38 in VN."}, "notes": ["The spectrum is that of independent particles, without local fields or spin–orbit coupling. The free electrons' damping isn't calculated, but taken as 0.1 eV. The transitions between bands are smeared by 0.1 eV, and their lifetimes, which would smooth peaks and dips, are left out.", "A reflectance is a flat surface's at normal incidence, and the colour is that of its mirror reflection in daylight. They and ε are means over polarisations. The film is free-standing and has that mean ε, and the sunlight is AM1.5G. The sphere is far smaller than the wavelength, and a value for a range is a mean over photon energy. The dip is the lowest clear local minimum from 390 to 750 nm, and its place is only rough.", "These are the figures of the magnetic order that is given, and can change much with that order. The plasma energy and colour can be far off if the moments are false.", "The lowest plasmon is taken as the first energy at which ε₁ rises through zero with an ε₂ under 2, or under 5 if that zero is sharp. The strongest peak of energy loss can lie far higher. Over 8 eV ε₁ often grazes zero, so the plasmon can be many eV wide, and another zero could have counted. Its energy hasn't been tested against measurement.", "The remaining notes are on the crystal's structure and ground state.", "r²SCAN can give a metal moments that are too large, or that the real one lacks, and can choose the wrong order."], "structure": {"cell": {"a": 4.113}, "sites": [["Ti", "3c", 0, 0.5, 0.5], ["V", "1a", 0, 0, 0], ["N", "1b", 0.5, 0.5, 0.5]], "relaxed_in": "r²SCAN", "starting_structure": "a calculated one from the Alexandria database"}, "values": {"unscreened_plasma_energy_of_free_electrons_eV": 3.21, "lowest_plasmon_eV": 14.11, "interband_onset_eV": null, "reflectance_percent": {"450 nm": 52, "550 nm": 51, "633 nm": 49, "650 nm": 49}, "permittivity_at_633_nm": {"ε1": 4.2, "ε2": 18}, "dip_in_reflectance": {"wavelength_nm": 500, "reflectance_percent": 47}, "interband_ε2": {"0.5 eV": 23, "0.75 eV": 49, "1 eV": 43, "1.25 eV": 30, "1.5 eV": 27, "2 eV": 19, "3 eV": 17, "5 eV": 5.4}, "colour_CIELAB": {"L*": 76, "a*": 1, "b*": -1, "C*": 2}, "sunlight_absorbed_by_an_opaque_piece_percent": 45, "daylight_through_a_10_nm_film_percent": 24, "absorption_of_a_small_sphere_in_water_um2_per_um3": {"400 to 700 nm": 13, "700 to 1350 nm": 5.1}, "mean_interband_ε2_from_800_to_2500_nm": 37}, "ground_state": {"method": "r²SCAN", "program": "dft", "energy_above_hull_meV_per_atom": 82, "magnetic_order": "antiferromagnetic"}, "notes_on_the_results": {"notes": ["The mean ε₁ first rises through zero at 0.45 eV, but with an ε₂ of 29 that is too damped to count as a plasmon. The lowest zero that is sharp, or has little loss, is the plasmon at 14.11 eV.", "Up to 8 eV, the mean ε₂ of the transitions between bands has local peaks of 51 at 0.8 eV and 6.5 at 6.7 eV. It is already over 1 at 0.3 eV, the lowest energy that is looked at, so no onset is given. A clear window, in which it stays under 1 just above the plasmon, is looked for only where the plasmon lies under 5 eV.", "The absorption of a small sphere of it in water has no strong, clear peak between 0.5 and 5 eV, but rises to 99 μm² per μm³ by 5 eV. The sphere's plasmon needs ε₁ near −3.5 and a small ε₂."]}, "run_times": {"this_property": ["r²SCAN single point with independent-particle optics (10 atoms, 9×9×9 k-mesh, 139 bands, k·p interpolation between the k-points, spin-polarised): 2.8 min on 4 vCPUs (Intel Xeon)."]}}